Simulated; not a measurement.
{"material": "amorphous Si₃₁C₂₈H₂₆N₁₅ at 2.413 g/cm³", "family": "covalent amorphous films", "design": {"base": "C", "second": "H", "second_percent": 26, "third": "N", "third_percent": 15, "fourth": "Si", "fourth_percent": 31, "packing": 95}, "nominal_atomic_percent": {"C": 28.0, "H": 26.0, "N": 15.0, "Si": 31.0}, "method": "One cell of this glass, which learned potentials quenched from the melt and DFT then relaxed. One cell's values scatter about the glass's. Springs hindered gas molecules from forming while it was hot, and where there is Si they also hinder any O from bonding to C or H. The density is an input. So fast a quench leaves far more dangling bonds than a real film has, and the composition may really crystallise or unmix. VASP then calculated the cells in r²SCAN+rVV10 at one k-point, without spin. A cell counts as relaxed if no force is over 0.15 eV/Å. A learned potential proposes how the ions follow a strain or a field, and directions in which it slides are pinned. That can leave one cell's modulus a fifth too high. The moduli are Voigt's averages, an upper bound. Neighbours are counted within 0.4 Å of the sum of their covalent radii but not across four-membered rings, and their means are over the atoms other than hydrogen. The mean bond length averages each kind of bond's median, and leaves out bonds to hydrogen. The formation energy is from the elements' crystals and molecules, whose runs had their own cutoff and k-meshes, with no correction. The electrons' responses are plain r²SCAN's. The spectrum is of independent electrons on a finer mesh, with the empty bands raised by HSE06's shift. The index is at 633 nm, from ε∞ in a finite field, with that spectrum's dispersion. A defect's absorption can pull a cell's index below √ε∞.", "check_against_measurements": {"summary": "Against measurements on deposited films, at their measured densities, this method's mean error, and its root-mean-square error in a change, were: Young's modulus 15% high and 31% (9 cases, and 4 with no value); index 31% high and 76% (10 cases, and 7 with no value); dielectric constant κ 4% low and 23% (13 cases, and 1 with no value). Over amorphous materials of all sorts, they were 1% high and 2% for 50 bond lengths, and 1% high and 13% for 53 coordination numbers. The index did no better than predicting no change. No formation energy or thermal conductivity was compared.", "properties": {"Young's modulus": {"bar": "missed, with an error in a change of 31%, against a bar of 22% and 143% for predicting no change", "least_change_taken_as_resolved": "37%"}, "dielectric constant κ": {"bar": "missed, with an error in a change of 23%, against a bar of 15% and 40% for predicting no change", "least_change_taken_as_resolved": "27%"}, "mean bond length": {"bar": "missed, with an error in a change of 2.7% among films, against a bar of 2% and 22% for predicting no change", "least_change_taken_as_resolved": "4%"}, "mean coordination number": {"bar": "missed, with an error in a change of 13% (15% among films), against a bar of 10% and 69% for predicting no change", "least_change_taken_as_resolved": "17%"}}, "failed": {"refractive index": "an error in a change of 76%, against a bar of 3.5% and 18% for predicting no change"}}, "atoms_in_the_cell": {"C": 35, "H": 32, "N": 18, "Si": 38}, "density_g_per_cm3": 2.413, "youngs_modulus_gpa": 175.868, "mean_coordination": 3.725, "mean_bond_length_angstrom": 1.818, "formation_energy_ev_per_atom": -0.136, "pressure_gpa": -1.237, "bulk_modulus_gpa": 112.318, "shear_modulus_gpa": 70.97, "failures": [], "structure_from_the_learned_potential": {"cubic_cell_side_angstrom": 10.684, "positions_angstrom": {"C": [[4.27, 8.228, 9.687], [3.343, 8.104, 0.208], [10.371, 6.577, 7.58], [0.314, 7.739, 0.282], [9.211, 8.457, 2.815], [5.24, 6.384, 1.939], [5.72, 10.176, 1.597], [10.018, 4.928, 10.324], [10.375, 2.479, 4.328], [4.122, 5.5, 1.84], [2.638, 3.008, 3.589], [7.946, 1.806, 9.155], [3.819, 6.098, 8.402], [7.827, 6.649, 1.143], [6.377, 6.185, 1.106], [8.858, 6.064, 2.2], [0.833, 5.497, 3.936], [7.301, 4.87, 9.318], [6.897, 3.94, 3.912], [8.763, 9.901, 0.246], [4.597, 1.959, 8.117], [0.107, 10.032, 5.224], [1.293, 6.69, 3.056], [2.973, 1.49, 3.473], [2.041, 3.478, 2.228], [0.281, 4.192, 6.767], [9.884, 4.885, 7.662], [0.629, 6.959, 6.438], [5.938, 0.314, 0.433], [1.695, 9.738, 2.121], [1.614, 9.586, 5.132], [9.747, 1.478, 7.187], [0.632, 0.288, 2.213], [10.216, 4.075, 9.054], [4.905, 6.912, 9.149]], "H": [[4.865, 10.443, 2.222], [3.715, 5.094, 8.827], [0.007, 7.275, 5.592], [0.197, 6.752, 8.53], [5.69, 7.217, 8.448], [8.895, 0.461, 3.609], [8.9, 4.978, 2.178], [10.166, 9.19, 4.919], [9.33, 2.808, 4.346], [3.533, 1.804, 8.277], [9.479, 9.395, 3.254], [7.076, 2.897, 3.638], [2.688, 10.222, 2.114], [1.591, 5.419, 9.172], [4.75, 3.039, 8.107], [0.624, 8.88, 8.277], [2.858, 6.579, 8.595], [9.843, 4.286, 0.509], [5.109, 1.595, 8.992], [3.882, 10.677, 9.305], [2.317, 3.138, 8.788], [2.075, 8.935, 7.805], [3.908, 8.258, 1.129], [7.865, 4.433, 3.985], [2.65, 1.182, 0.589], [9.12, 6.599, 4.911], [6.334, 4.396, 3.1], [9.117, 1.663, 1.475], [4.061, 1.396, 3.307], [1.947, 0.573, 8.476], [3.056, 7.052, 0.274], [3.62, 8.49, 8.833]], "N": [[7.693, 6.476, 6.843], [5.422, 5.609, 5.898], [3.46, 7.672, 6.172], [4.767, 2.79, 5.566], [4.122, 10.665, 5.835], [7.304, 3.515, 6.703], [0.016, 1.243, 10.142], [6.776, 0.756, 6.479], [4.097, 8.583, 3.782], [6.532, 9.933, 8.756], [8.562, 9.195, 6.955], [5.941, 8.619, 6.238], [10.623, 9.583, 8.588], [2.008, 1.951, 6.024], [6.779, 7.283, 4.121], [2.823, 4.836, 6.003], [6.35, 9.07, 1.988], [8.587, 7.546, 9.285]], "Si": [[9.919, 10.304, 6.958], [1.087, 0.016, 9.533], [8.481, 6.042, 10.191], [0.771, 3.764, 3.532], [5.09, 1.311, 6.46], [0.292, 2.449, 6.105], [2.018, 1.608, 1.873], [2.307, 5.399, 1.895], [1.245, 4.056, 8.368], [9.955, 0.575, 0.914], [3.106, 3.281, 5.319], [0.894, 5.94, 0.007], [7.99, 8.617, 1.447], [5.496, 7.825, 3.05], [8.79, 7.549, 7.582], [7.11, 3.166, 10.06], [10.423, 7.227, 2.078], [9.765, 2.184, 9.003], [1.92, 8.3, 6.469], [2.203, 8.508, 3.544], [7.839, 1.928, 7.226], [9.712, 8.648, 9.956], [4.427, 4.094, 0.665], [2.615, 0.54, 5.133], [10.346, 0.662, 3.832], [3.906, 6.02, 6.571], [1.189, 5.372, 5.678], [5.766, 5.586, 10.169], [7.438, 0.162, 9.947], [5.728, 2.216, 0.847], [6.468, 6.987, 5.787], [5.069, 9.903, 9.662], [7.965, 4.888, 7.541], [6.924, 9.778, 7.066], [4.421, 8.972, 5.51], [1.71, 9.003, 0.416], [8.434, 7.036, 3.71], [6.03, 3.976, 5.52]]}}, "structure_relaxed_by_dft": {"cubic_cell_side_angstrom": 10.684, "positions_angstrom": {"C": [[4.274, 8.22, 9.669], [3.347, 8.096, 0.193], [10.372, 6.559, 7.586], [0.324, 7.729, 0.253], [9.19, 8.48, 2.811], [5.242, 6.3, 1.911], [5.702, 10.144, 1.578], [10.022, 4.907, 10.321], [10.334, 2.448, 4.348], [4.146, 5.408, 1.765], [2.547, 3.0, 3.622], [7.894, 1.808, 9.152], [3.825, 6.108, 8.39], [7.849, 6.665, 1.127], [6.408, 6.141, 1.096], [8.896, 6.08, 2.176], [0.808, 5.494, 3.945], [7.303, 4.857, 9.324], [6.958, 3.968, 3.919], [8.748, 9.896, 0.226], [4.634, 1.982, 8.133], [0.098, 10.012, 5.249], [1.302, 6.691, 3.054], [2.914, 1.46, 3.501], [1.961, 3.464, 2.228], [0.282, 4.192, 6.753], [9.885, 4.891, 7.651], [0.638, 6.972, 6.456], [5.924, 0.318, 0.436], [1.69, 9.724, 2.137], [1.612, 9.574, 5.162], [9.749, 1.481, 7.207], [0.605, 0.243, 2.222], [10.212, 4.067, 9.045], [4.919, 6.922, 9.129]], "H": [[4.845, 10.393, 2.213], [3.711, 5.108, 8.84], [0.028, 7.316, 5.606], [0.173, 6.764, 8.54], [5.703, 7.239, 8.43], [8.864, 0.418, 3.644], [8.953, 4.993, 2.169], [10.164, 9.163, 4.929], [9.278, 2.742, 4.356], [3.557, 1.9, 8.273], [9.405, 9.425, 3.266], [7.162, 2.925, 3.65], [2.688, 10.211, 2.173], [1.561, 5.474, 9.136], [4.856, 3.056, 8.109], [0.63, 8.882, 8.267], [2.865, 6.602, 8.584], [9.802, 4.266, 0.506], [5.107, 1.595, 9.026], [3.892, 10.683, 9.247], [2.426, 3.33, 8.848], [2.098, 8.896, 7.853], [3.904, 8.273, 1.118], [7.923, 4.47, 4.046], [2.642, 1.166, 0.63], [9.136, 6.648, 4.916], [6.423, 4.424, 3.084], [9.099, 1.653, 1.512], [4.004, 1.408, 3.317], [1.954, 0.598, 8.501], [3.065, 7.036, 0.277], [3.633, 8.518, 8.816]], "N": [[7.686, 6.46, 6.836], [5.428, 5.594, 5.89], [3.48, 7.669, 6.144], [4.777, 2.786, 5.561], [4.13, 10.661, 5.831], [7.308, 3.5, 6.7], [10.665, 1.237, 10.148], [6.778, 0.743, 6.465], [4.102, 8.565, 3.768], [6.518, 9.919, 8.737], [8.558, 9.194, 6.961], [5.958, 8.61, 6.2], [10.626, 9.585, 8.579], [2.01, 1.949, 6.052], [6.775, 7.255, 4.093], [2.821, 4.841, 5.982], [6.331, 9.027, 1.946], [8.576, 7.527, 9.263]], "Si": [[9.912, 10.305, 6.965], [1.073, 0.032, 9.541], [8.475, 6.018, 10.179], [0.728, 3.737, 3.54], [5.095, 1.309, 6.46], [0.29, 2.448, 6.107], [1.981, 1.603, 1.902], [2.349, 5.343, 1.885], [1.257, 4.105, 8.358], [9.924, 0.562, 0.926], [3.113, 3.286, 5.297], [0.9, 5.895, 0.032], [7.992, 8.599, 1.418], [5.473, 7.766, 3.017], [8.783, 7.535, 7.566], [7.041, 3.157, 10.122], [10.439, 7.259, 2.078], [9.726, 2.188, 9.006], [1.944, 8.286, 6.494], [2.185, 8.465, 3.554], [7.834, 1.914, 7.231], [9.694, 8.632, 9.944], [4.23, 4.024, 0.349], [2.601, 0.53, 5.15], [10.325, 0.638, 3.848], [3.913, 6.016, 6.562], [1.186, 5.387, 5.663], [5.737, 5.556, 10.177], [7.411, 0.162, 9.939], [5.751, 2.27, 1.093], [6.475, 6.971, 5.766], [5.066, 9.903, 9.666], [7.957, 4.869, 7.557], [6.916, 9.767, 7.053], [4.44, 8.971, 5.478], [1.716, 8.994, 0.428], [8.439, 7.036, 3.692], [6.046, 3.97, 5.507]]}}, "run_times": ["melt and quenches on learned NEPs in LAMMPS, and an anneal on PET-MAD-S 1.6, 6 runs (121 to 123 atoms): 6,033 to 8,144 s each on 4 vCPUs (AMD EPYC).", "r²SCAN+rVV10 relaxation in VASP, 6 runs (121 to 123 atoms): 543 to 1,271 s each on 16 vCPUs (AMD EPYC, Intel Xeon).", "r²SCAN response to a field in VASP, 4 runs (121 to 122 atoms): 993 to 2,095 s each on 16 vCPUs (AMD EPYC, Intel Xeon).", "r²SCAN+rVV10 force constants in VASP, 4 runs (121 to 122 atoms): 370 to 840 s each on 16 vCPUs (AMD EPYC, Intel Xeon).", "r²SCAN+rVV10 elastic constants in VASP, 6 runs (121 to 123 atoms): 774 to 1,353 s each on 16 vCPUs (AMD EPYC, Intel Xeon).", "HSE06 levels in VASP, 4 runs (121 to 122 atoms): 110 to 237 s each on 16 vCPUs (AMD EPYC).", "r²SCAN optical spectrum in VASP, 4 runs (121 to 122 atoms): 387 to 707 s each on 16 vCPUs (AMD EPYC, Intel Xeon)."]}